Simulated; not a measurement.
{"formula": "ScPu2Br6", "space_group": "C2/m", "property": "electric field gradients and quadrupole couplings", "method": {"name": "r²SCAN+rVV10", "program": "dft", "known_error": "In our tests on 74 crystals, none a known magnet or with a U, 83 quadrupole couplings lay typically 10% from the measured ones, but small ones can be far off, and in four salts with nearly degenerate d orbitals Fe's Mössbauer splittings were mostly 1.6 to 3 times too large."}, "notes": ["The gradients are for atoms at rest. Vzz is the tensor's principal value of largest size. A coupling is the size of eQVzz/h, for the isotope's tabulated quadrupole moment Q (Stone, IAEA, INDC(NDS)-0833, 2021). A site's number counts its element's sites in the structure's order.", "Spin–orbit coupling is left out, which can move the gradients at and beside Pu. In our tests it moved some heavy elements' by next to nothing, and Bi's in Bi₂Se₃ by over half.", "The gradients are those of the magnetic state, whose order, uneven filling of the orbitals or slight distortion can give a site a gradient or an asymmetry that the structure's symmetry forbids. Where it makes a site's atoms differ, the largest is given. An NQR line leaves out the hyperfine field of that order, which would split it.", "The remaining notes are on the crystal's structure and ground state.", "A partly filled 5f shell has several states in r²SCAN, and a calculation can end in one that is up to 0.1 eV per atom above the lowest, with another gap and another ranking of the magnetic orders.", "r²SCAN puts the filled 5f levels of plutonium too high and the empty ones too low, so the real gap may be much wider than r²SCAN's, as it was by 1.5 to 2 eV in our tests of three dioxides.", "The ground state's two gaps alone don't show whether spin–orbit coupling has inverted the bands.", "r²SCAN+rVV10 can choose the wrong magnetic order, or give one to a crystal that really has none."], "caution": "The crystal's structure or ground state is in some doubt; see the notes after the results.", "values": {"sites": {"Sc": {"Vzz_1e21_V_per_m2": -1.76, "asymmetry": 0.56, "isotope": "45Sc", "quadrupole_coupling_size_MHz": 9.36, "highest_NQR_line_MHz": 1.94}, "Pu": {"Vzz_1e21_V_per_m2": null}, "Br1": {"Vzz_1e21_V_per_m2": 6.2, "asymmetry": 0.36, "Vzz_axis": "towards a neighbouring Sc", "isotope": "79Br", "quadrupole_coupling_size_MHz": 46.3, "highest_NQR_line_MHz": 23.6}, "Br2": {"Vzz_1e21_V_per_m2": 2.61, "asymmetry": 0.27, "Vzz_axis": "at 39° to its shortest bond (to Pu)", "isotope": "79Br", "quadrupole_coupling_size_MHz": 19.5, "highest_NQR_line_MHz": 9.85}, "Br3": {"Vzz_1e21_V_per_m2": -5.35, "asymmetry": 0.25, "Vzz_axis": "towards a neighbouring Pu", "isotope": "79Br", "quadrupole_coupling_size_MHz": 40.0, "highest_NQR_line_MHz": 20.2}}}, "structure": {"cell": {"a": 15.419, "b": 3.852, "c": 9.602, "beta": 107.79}, "sites": [["Sc", "2a", 0, 0, 0], ["Pu", "4i", 0.3224, 0, 0.6463], ["Br", "4i", 0.0215, 0, 0.2916], ["Br", "4i", 0.3202, 0, 0.337], ["Br", "4i", 0.3703, 0, 0.9754]], "relaxed_in": "r²SCAN+rVV10", "starting_structure": "a calculated one from the Alexandria database"}, "ground_state": {"method": "r²SCAN+rVV10", "program": "dft", "energy_above_hull_meV_per_atom": 42, "magnetic_order": "ferromagnetic"}, "notes_on_the_results": {"notes": ["In 10²¹ V/m², Vzz comes out as −14.6 (asymmetry 0.60) at Pu. That isn't given as a value, since the f shell may be partly filled, and this calculation can't be relied on for which of its orbitals are filled.", "By Löwdin's projections, Br1's p orbital along the axis of Vzz holds 1.74 electrons, and the two across it 1.77 each on average; Br2's p orbital along the axis of Vzz holds 1.73 electrons, and the two across it 1.75 each on average; Br3's p orbital along the axis of Vzz holds 1.80 electrons, and the two across it 1.77 each on average. These counts move charge from anions to cations, so they compare only between sites with like neighbours, and to about 0.03 electron. In our tests an imbalance of under 0.2 electron followed the gradient poorly.", "The remaining notes are on the crystal's structure and ground state.", "The ground state's moments on plutonium are the spins alone, without the orbital moments that spin–orbit coupling brings. The real moments on plutonium, and their order, may be quite different, or they may vanish."]}, "run_times": {"this_property": ["r²SCAN+rVV10 single point with electric field gradients (9 atoms, 150 k-points, spin-polarised): 65 s on 16 vCPUs (Intel Xeon).", "r²SCAN+rVV10 single point (9 atoms, 150 k-points, spin-polarised): 68 s on 16 vCPUs (Intel Xeon).", "Together these used 35 vCPU-minutes."]}}